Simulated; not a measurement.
{"material": "amorphous Ta₀.₉Sc₀.₁O₂.₄ on GaN", "family": "amorphous insulators on GaN and silicon carbide", "design": {"channel": "GaN", "host": "Ta", "guest": "Sc", "share": 0.1, "nitrogen": 0}, "what": "one cell of amorphous Ta₀.₉Sc₀.₁O₂.₄", "formula": "Sc3Ta27O72", "method": "Quenched from the melt with the learned potential PET-MAD, which also gave the vibrations, and relaxed with its cell in r²SCAN (our DFT code). The gap with vibrations is from one snapshot, so its difference from the gap at rest is noisy. A gap is at Γ. It passes over one filled level for every 20 anions, and up to as many empty ones that are spread over fewer than ten atoms. The optical permittivity is from r²SCAN in VASP.", "check_against_measurements": {"summary": "Barriers for holes were compared with 18 photoemission values from three groups, mostly of simple oxides on GaN. A change of insulator within one group's values was 0.63 eV off, against 1.03 eV for predicting no change, but among the metal oxides alone it was hardly better than predicting no change. Barriers for electrons failed the same check (1.6 eV off, no better than no change), and oxynitrides, the interface's own dipole and the other properties are unchecked.", "properties": {"barrier for holes": {"bar": "missed, with an error in a change of 0.63 eV, where 0.5 was allowed and predicting no change gives 1.03", "least_change_taken_as_resolved": "0.65 eV"}}, "failed": {"barrier for electrons": "an error in a change of 1.63 eV, against a bar of 0.50 and 1.60 for predicting no change"}}, "known_limit": "Against 12 measured cases on GaN and SiC, ten of this method's conduction edges were within about 0.8 eV, as often high as low. MgO's was about 3 eV too low, and that of an oxide of Al and Ti 1.5 eV too high. So a change in the barrier for electrons between insulators was no better than predicting none.", "caveats": ["By our own rule, a cell is partly crystallised if its cations' strongest Bragg peak is over half a perfect crystal's. Glassy ones have 0.15 to 0.4 of it, and some lie between.", "The hybrid's gaps of these glasses can miss those of real films by about 2 eV either way. Silica's is 9.9 eV against a measured 8.9 (Afanas'ev and Stesmans, 2000), and MgO's barriers on GaN are 2.3 eV for holes and 0.1 for electrons, against a measured 1.2 and 2.8 (Supardan and colleagues, 2019)."], "quench_ps": 13.8, "partly_crystallised": false, "density_g_cm3": 6.565, "optical_permittivity_zz": 3.824, "gap_ev": {"r2scan": 3.771, "hse06": 4.832, "dielectric_dependent_pbe0": 5.705, "dielectric_dependent_pbe0_with_vibrations": 5.348}, "cations": {"Sc": {"anions_around": 5.333, "median_bond_angstrom": 2.059}, "Ta": {"anions_around": 5.593, "median_bond_angstrom": 1.962}}, "largest_force_left_ev_angstrom": 0.028, "structure_from_learned_potential": {"lattice_angstrom": [[11.609, 0.0, 0.0], [0.0, 11.609, 0.0], [0.0, 0.0, 11.609]], "sites_fractional": [["O", 0.84, 0.6958, 0.6488], ["O", 0.3399, 0.6415, 0.9867], ["O", 0.258, 0.2449, 0.0773], ["O", 0.0938, 0.7744, 0.1694], ["Ta", 0.3238, 0.4693, 0.6075], ["Ta", 0.5489, 0.5593, 0.4536], ["O", 0.3484, 0.8388, 0.1601], ["Ta", 0.0485, 0.7872, 0.3444], ["O", 0.3852, 0.0816, 0.1733], ["O", 0.6243, 0.0245, 0.226], ["Ta", 0.5937, 0.8333, 0.466], ["O", 0.2456, 0.9565, 0.8029], ["O", 0.1889, 0.7985, 0.9652], ["O", 0.2139, 0.419, 0.7171], ["O", 0.3283, 0.0899, 0.6262], ["Ta", 0.3271, 0.2402, 0.2264], ["Ta", 0.3383, 0.8488, 0.4597], ["Ta", 0.7741, 0.9537, 0.2453], ["O", 0.7957, 0.6394, 0.0541], ["Ta", 0.831, 0.6145, 0.5143], ["O", 0.6295, 0.4546, 0.0303], ["O", 0.2832, 0.8471, 0.6105], ["O", 0.6648, 0.1585, 0.4604], ["Sc", 0.917, 0.6989, 0.7951], ["O", 0.4613, 0.7197, 0.4779], ["O", 0.3016, 0.0, 0.4247], ["O", 0.4778, 0.8868, 0.3447], ["O", 0.9975, 0.3149, 0.6862], ["O", 0.8463, 0.5757, 0.3437], ["O", 0.3102, 0.393, 0.2727], ["O", 0.1257, 0.1502, 0.5251], ["O", 0.3424, 0.6031, 0.7275], ["O", 0.047, 0.8032, 0.7544], ["Ta", 0.424, 0.6645, 0.8499], ["O", 0.3199, 0.3125, 0.5423], ["O", 0.8526, 0.0684, 0.1546], ["O", 0.5312, 0.9196, 0.0427], ["O", 0.9244, 0.1022, 0.5638], ["O", 0.4309, 0.1879, 0.3753], ["O", 0.212, 0.779, 0.3903], ["O", 0.9405, 0.7522, 0.4537], ["Ta", 0.248, 0.7329, 0.0993], ["Ta", 0.3768, 0.9472, 0.7078], ["Sc", 0.0595, 0.1576, 0.701], ["O", 0.1773, 0.5126, 0.5262], ["O", 0.7079, 0.2567, 0.2294], ["O", 0.7493, 0.7525, 0.8672], ["Ta", 0.0079, 0.0957, 0.4134], ["O", 0.7111, 0.9165, 0.5557], ["Ta", 0.5837, 0.2484, 0.3462], ["Ta", 0.4714, 0.9538, 0.1878], ["O", 0.6648, 0.6897, 0.4958], ["O", 0.4899, 0.4738, 0.6159], ["O", 0.7637, 0.5226, 0.8233], ["O", 0.5672, 0.7148, 0.9695], ["O", 0.2153, 0.1841, 0.3258], ["O", 0.0671, 0.9577, 0.3655], ["O", 0.9892, 0.5921, 0.1289], ["Ta", 0.6291, 0.3018, 0.0783], ["Ta", 0.226, 0.5187, 0.3459], ["O", 0.2598, 0.6087, 0.2151], ["O", 0.0089, 0.2373, 0.0451], ["O", 0.9062, 0.8309, 0.2413], ["Sc", 0.6381, 0.4526, 0.7075], ["O", 0.7655, 0.8606, 0.0892], ["O", 0.5478, 0.5568, 0.8282], ["O", 0.7059, 0.5006, 0.5493], ["O", 0.0127, 0.5556, 0.7743], ["Ta", 0.9204, 0.7416, 0.0986], ["O", 0.8862, 0.3847, 0.1975], ["O", 0.6894, 0.0026, 0.8898], ["O", 0.6152, 0.2926, 0.7628], ["O", 0.1654, 0.2059, 0.8331], ["O", 0.7271, 0.1114, 0.6966], ["O", 0.9651, 0.8022, 0.9603], ["O", 0.8434, 0.0246, 0.3833], ["Ta", 0.0604, 0.4588, 0.6606], ["O", 0.0785, 0.6205, 0.341], ["O", 0.6935, 0.8444, 0.3367], ["Ta", 0.9666, 0.5069, 0.265], ["O", 0.0966, 0.4162, 0.3153], ["Ta", 0.2932, 0.1604, 0.4868], ["O", 0.4863, 0.0629, 0.776], ["O", 0.7774, 0.2596, 0.0237], ["O", 0.5702, 0.3828, 0.4151], ["O", 0.4842, 0.9198, 0.5673], ["O", 0.4455, 0.8179, 0.7969], ["Ta", 0.8839, 0.2289, 0.1477], ["Ta", 0.6656, 0.8606, 0.9605], ["Ta", 0.1446, 0.1726, 0.9843], ["Ta", 0.7632, 0.0656, 0.5501], ["O", 0.368, 0.53, 0.4441], ["Ta", 0.6844, 0.591, 0.9419], ["O", 0.9705, 0.1978, 0.2995], ["O", 0.5718, 0.5765, 0.3069], ["O", 0.5013, 0.2839, 0.1913], ["O", 0.0137, 0.0325, 0.8062], ["O", 0.1324, 0.0191, 0.0074], ["Ta", 0.6134, 0.142, 0.8205], ["O", 0.5642, 0.2011, 0.9722], ["Ta", 0.0997, 0.904, 0.8632], ["O", 0.9475, 0.5071, 0.5449]]}, "structure_after_r2scan": {"lattice_angstrom": [[11.622, -0.068, 0.111], [-0.068, 11.693, 0.036], [0.111, 0.036, 11.49]], "sites_fractional": [["O", 0.8401, 0.6979, 0.6494], ["O", 0.3378, 0.6398, 0.9866], ["O", 0.2613, 0.2398, 0.0759], ["O", 0.0941, 0.7714, 0.1713], ["Ta", 0.3223, 0.4666, 0.6083], ["Ta", 0.5484, 0.5615, 0.4545], ["O", 0.3467, 0.8392, 0.1611], ["Ta", 0.0503, 0.787, 0.3442], ["O", 0.3889, 0.0806, 0.177], ["O", 0.6265, 0.0205, 0.2249], ["Ta", 0.594, 0.8329, 0.4676], ["O", 0.2471, 0.959, 0.8069], ["O", 0.1912, 0.8015, 0.966], ["O", 0.2076, 0.4219, 0.7202], ["O", 0.3314, 0.0896, 0.629], ["Ta", 0.328, 0.2383, 0.2255], ["Ta", 0.338, 0.8483, 0.4623], ["Ta", 0.7766, 0.9539, 0.2414], ["O", 0.7924, 0.639, 0.0557], ["Ta", 0.8307, 0.6167, 0.5147], ["O", 0.627, 0.4545, 0.029], ["O", 0.2831, 0.8482, 0.6152], ["O", 0.664, 0.1594, 0.4582], ["Sc", 0.919, 0.6996, 0.7947], ["O", 0.4604, 0.7201, 0.4832], ["O", 0.3036, 0.9989, 0.4281], ["O", 0.4787, 0.8836, 0.3449], ["O", 0.9925, 0.3162, 0.6847], ["O", 0.8453, 0.5822, 0.341], ["O", 0.3081, 0.3897, 0.2732], ["O", 0.1269, 0.1474, 0.5289], ["O", 0.3434, 0.6019, 0.7265], ["O", 0.0528, 0.8017, 0.7542], ["Ta", 0.4238, 0.6643, 0.8483], ["O", 0.316, 0.3111, 0.5461], ["O", 0.8502, 0.0732, 0.1497], ["O", 0.5325, 0.9184, 0.041], ["O", 0.9253, 0.1041, 0.5592], ["O", 0.4295, 0.1901, 0.3781], ["O", 0.2099, 0.7795, 0.3958], ["O", 0.9379, 0.7534, 0.4531], ["Ta", 0.2488, 0.733, 0.099], ["Ta", 0.3793, 0.9478, 0.7102], ["Sc", 0.0514, 0.1582, 0.7001], ["O", 0.1755, 0.5091, 0.5261], ["O", 0.7064, 0.2552, 0.2263], ["O", 0.752, 0.7516, 0.8668], ["Ta", 0.0138, 0.0959, 0.4095], ["O", 0.7094, 0.9189, 0.5564], ["Ta", 0.5826, 0.2508, 0.3471], ["Ta", 0.4727, 0.9528, 0.1878], ["O", 0.6636, 0.6909, 0.5005], ["O", 0.488, 0.4685, 0.6168], ["O", 0.761, 0.5236, 0.8212], ["O", 0.5667, 0.7155, 0.9669], ["O", 0.2144, 0.1785, 0.3268], ["O", 0.068, 0.9562, 0.3644], ["O", 0.989, 0.5899, 0.1263], ["Ta", 0.6309, 0.3017, 0.0758], ["Ta", 0.2248, 0.5158, 0.3459], ["O", 0.2607, 0.6084, 0.2156], ["O", 0.0111, 0.2423, 0.0435], ["O", 0.907, 0.8321, 0.2395], ["Sc", 0.6361, 0.4514, 0.7079], ["O", 0.7655, 0.8608, 0.0879], ["O", 0.5462, 0.557, 0.8276], ["O", 0.7041, 0.5025, 0.5486], ["O", 0.0091, 0.5553, 0.775], ["Ta", 0.918, 0.7379, 0.1004], ["O", 0.8858, 0.3836, 0.2073], ["O", 0.6937, 0.0011, 0.8864], ["O", 0.6153, 0.2916, 0.7646], ["O", 0.1616, 0.2053, 0.8295], ["O", 0.7317, 0.1158, 0.6932], ["O", 0.9663, 0.8009, 0.9619], ["O", 0.8459, 0.0251, 0.3797], ["Ta", 0.0567, 0.4594, 0.6604], ["O", 0.0784, 0.6197, 0.344], ["O", 0.6953, 0.8453, 0.3378], ["Ta", 0.9666, 0.5091, 0.267], ["O", 0.0952, 0.4164, 0.3146], ["Ta", 0.2933, 0.1586, 0.4903], ["O", 0.4906, 0.0613, 0.777], ["O", 0.7818, 0.2688, 0.0204], ["O", 0.5728, 0.386, 0.4128], ["O", 0.4839, 0.9213, 0.5675], ["O", 0.4459, 0.8177, 0.7962], ["Ta", 0.8839, 0.2328, 0.1468], ["Ta", 0.6675, 0.8602, 0.958], ["Ta", 0.1444, 0.1728, 0.983], ["Ta", 0.764, 0.0666, 0.5442], ["O", 0.3682, 0.5294, 0.4448], ["Ta", 0.6817, 0.5914, 0.9413], ["O", 0.9743, 0.1956, 0.2941], ["O", 0.5741, 0.5826, 0.3073], ["O", 0.5008, 0.2842, 0.1915], ["O", 0.0114, 0.0275, 0.8034], ["O", 0.1236, 0.0211, 0.0079], ["Ta", 0.6175, 0.1407, 0.8199], ["O", 0.5693, 0.1943, 0.9751], ["Ta", 0.0993, 0.9043, 0.8639], ["O", 0.9456, 0.5092, 0.5421]]}, "run_times": ["r²SCAN and HSE06 on the channel's crystal in our DFT code (4 atoms): 11 s on 16 vCPUs (Intel Xeon).", "melt, quench and vibrations of the glass with PET-MAD, 6 runs (102 atoms): 1,667 to 2,326 s each on 4 vCPUs (AMD EPYC).", "r²SCAN relaxation of the glass in our DFT code, 6 runs (102 atoms): 134 to 610 s each on 16 vCPUs (AMD EPYC, Intel Xeon).", "levels of the glass in our DFT code, once with HSE06 and twice with dielectric-dependent PBE0, 6 runs (102 atoms): 219 to 523 s each on 16 vCPUs (AMD EPYC, Intel Xeon).", "melt and quench of the insulator on the channel with PET-MAD, 10 runs (279 atoms): 696 to 2,383 s each on 16 vCPUs (AMD EPYC, Intel Xeon).", "r²SCAN relaxation of the stack in our DFT code, 10 runs (369 atoms): 390 to 768 s each on 16 vCPUs (AMD EPYC, Intel Xeon)."]}